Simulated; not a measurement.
{"formula": "Pt5AlSb", "space_group": "P4/mmm", "property": "optical response and colour of a metal", "method": {"name": "r²SCAN", "program": "dft", "known_error": "In our tests on 21 metals, its reflectance near 633 nm missed the measured one by 4 percentage points in the median, but by 19 to 28 in copper, TiN and AuAl₂, and in an earlier test by 38 in VN."}, "notes": ["The spectrum is that of independent particles, without local fields or spin–orbit coupling. The free electrons' damping isn't calculated, but taken as 0.1 eV. The transitions between bands are smeared by 0.1 eV, and their lifetimes, which would smooth peaks and dips, are left out.", "A reflectance is a flat surface's at normal incidence, and the colour is that of its mirror reflection in daylight. They and ε are means over polarisations. The film is free-standing and has that mean ε, and the sunlight is AM1.5G. The sphere is far smaller than the wavelength, and a value for a range is a mean over photon energy. The dip is the lowest clear local minimum from 390 to 750 nm, and its place is only rough.", "The lowest plasmon is taken as the first energy at which ε₁ rises through zero with an ε₂ under 2, or under 5 if that zero is sharp. The strongest peak of energy loss can lie far higher. Over 8 eV ε₁ often grazes zero, so the plasmon can be many eV wide, and another zero could have counted. Its energy hasn't been tested against measurement."], "values": {"unscreened_plasma_energy_of_free_electrons_eV": 2.6, "polarisation_of_plasmon_and_onset": "none, as they are those of the mean ε", "lowest_plasmon_eV": 15.85, "interband_onset_eV": null, "reflectance_percent": {"450 nm": 67, "550 nm": 67, "633 nm": 65, "650 nm": 65}, "permittivity_at_633_nm": {"ε1": -4.6, "ε2": 38}, "dip_in_reflectance": {"wavelength_nm": 610, "reflectance_percent": 65}, "interband_ε2": {"0.5 eV": 38, "0.75 eV": 41, "1 eV": 40, "1.25 eV": 45, "1.5 eV": 65, "2 eV": 36, "3 eV": 12, "5 eV": 6.2}, "plasmonic_quality_−ε1/ε2_at_633_nm": 0.12, "colour_CIELAB": {"L*": 85, "a*": -2, "b*": 0, "C*": 2}, "sunlight_absorbed_by_an_opaque_piece_percent": 36, "daylight_through_a_10_nm_film_percent": 12, "width_of_hyperbolic_range_eV": 0.0, "absorption_of_a_small_sphere_in_water_um2_per_um3": {"400 to 700 nm": 12, "700 to 1350 nm": 2.2}, "mean_interband_ε2_from_800_to_2500_nm": 47}, "structure": {"cell": {"a": 3.963, "c": 7.435}, "sites": [["Pt", "1a", 0, 0, 0], ["Pt", "4i", 0, 0.5, 0.2539], ["Al", "1c", 0.5, 0.5, 0], ["Sb", "1b", 0, 0, 0.5]], "relaxed_in": "r²SCAN", "starting_structure": "a calculated one, made by putting other elements into a structure from the Materials Project or the Crystallography Open Database and relaxing it with the learned potential PET-OMat"}, "ground_state": {"method": "r²SCAN", "program": "dft", "energy_above_hull_meV_per_atom": 0, "magnetic_order": "none"}, "notes_on_the_results": {"notes": ["The mean ε₁ first rises through zero at 0.30 eV, but with an ε₂ of 39 that is too damped to count as a plasmon. The lowest zero that is sharp, or has little loss, is the plasmon at 15.85 eV.", "Up to 8 eV, the mean ε₂ of the transitions between bands has local peaks of 49 at 0.6 eV and 65 at 1.5 eV. It is already over 1 at 0.3 eV, the lowest energy that is looked at, so no onset is given. A clear window, in which it stays under 1 just above the plasmon, is looked for only where the plasmon lies under 5 eV.", "At 633 nm, depending on the polarisation, it reflects 64% across c and 68% along c, a contrast of 4 points.", "The absorption of a small sphere of it in water has no strong, clear peak between 0.5 and 5 eV, but rises to 73 μm² per μm³ by 5 eV. The sphere's plasmon needs ε₁ near −3.5 and a small ε₂.", "From 7.54 eV to 7.98 eV, ε₁ is negative for one polarisation and positive for another, and that is the widest of several such stretches. But to count as hyperbolic it has to be larger in size than ε₂ in both, and no such range is 0.05 eV wide. Within that stretch it comes nearest at 7.64 eV, where ε is 0.10 + 5.1i across c and −0.61 + 5.3i along c."]}, "run_times": {"this_property": ["r²SCAN single point with independent-particle optics (7 atoms, 486 k-points, 117 bands, k·p interpolation between the k-points): 2.0 min on 4 vCPUs (AMD EPYC)."]}}